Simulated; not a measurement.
{"material": "amorphous SiO₂/largely crystalline HfO₂ with an oxide layer of Hg", "family": "dipole layers between amorphous silica and largely crystalline hafnia", "design": {"dopant": "Hg", "codopant": null, "share": 50}, "added_cations_1e14_per_cm2": {"Hg": 7.26}, "method": "Learned potentials made this structure. NEP89 quenched the two films, and PET-MAD relaxed them, and then, with every mass set to 25 u, melted the middle of the stack at 5000 K, held it at 3200 K for 4.5 ps, cooled it to 1400 K in 9 ps and then to 100 K, and relaxed it. r²SCAN at 500 eV (PAW, Γ point, dipole correction) then relaxed it for up to 12 steps, towards 0.12 eV/Å. Atoms tagged 0 stayed where the potentials put them, and those tagged 2 moved as one body. The undoped stacks' and crystalline oxides' values were calculated beforehand in the DFT code, with the same PAW files. A threshold shift is the vacuum step of a blank, which is the same stack with a layer of HfO₂, less this stack's.", "check_against_measurements": "This method missed its check: for six elements, differences between mean shifts were 0.32 V off, where 0.25 was allowed and predicting no change gives 0.44. That supports a large change's direction, and not its size. The other quantities are unchecked. No measured shift was compared for Hg.", "limits": "There is no silicon channel, gate metal or fixed charge, and the layer was put at the interface by hand. The potentials have no explicit long-range electrostatics. PET-MAD's energies favour large dipoles more than r²SCAN's do, so it probably exaggerates differences between layers. The slab's free faces can set its gap. The melt's height is fixed by an assumed volume for each oxide, which the added thickness mostly repeats.", "note": "This is one small glass. Its step scatters from glass to glass by 0.6 to 1.2 V, depending on the layer, so only the mean of many is a prediction. A state's shares are as the DFT code divides it among the atoms, and another division would give other shares.", "zero_of_the_shifts": "The blank only adds HfO₂ to HfO₂, which should shift nothing, yet its vacuum step lies 0.26 ± 0.05 V from that of the stack with no layer, for an unknown cause. So the zero of these shifts is unsure by about that much, and those from the blank were mostly more negative than the measured ones.", "r2SCAN": {"vacuum_step_hafnia_less_silica_eV": 0.021, "slab_gap_eV": 0.481, "highest_filled_state_shares": {"O": 0.75, "Si": 0.0, "Hf": 0.05, "Hg": 0.19}, "lowest_empty_state_shares": {"O": 0.44, "Si": 0.01, "Hf": 0.01, "Hg": 0.54}, "threshold_shift_V": -1.403, "largest_force_left_eV_per_angstrom": 0.25, "dopants": {"Hg": {"effective_coordination_number": 2.52, "oxygen_bond_angstrom": 2.093, "share_of_its_oxygens_on_Si": 0.17, "share_of_its_oxygens_on_Hf": 0.78}}, "Si_O_Si_bridges": 46, "oxygens_on_one_Si": 4, "O_O_bonds": 0}, "structure_from_the_learned_potentials": {"cell_angstrom": [10.5, 10.5, 29.0], "elements": "O O O O O O O O Si O Si O O O Si O Si O O Si O Si O O Si Si Si O O O Si O O O Si O Si O O O Si O O O O O O O O Si Si Si Si O Si O O O O Si O O Si O Si O Si O O O Si Si Hf O O Hf Hf O O O O Hf O O O O O Hf O Hf O O O O Hf O O Hf O Hf O Hf O O O O O O Hf O O O O Hf Hf Hf O Hf O O Hf O O O Hf O Hf O O O Hf Hf O O Hf O Hf O O O Hf O Hf O Hg O Hg O O Hg Hg Hg O O Hg Hg O O O Hg", "tags": "0010101011011011001010000001111001010101011010001010001011110011101010112121222212122121111211212112121222112222121121221121221221221121111212111111111111111111", "positions_angstrom": [[5.346, 7.885, 5.499], [6.791, 5.822, 5.899], [9.827, 0.141, 12.44], [0.037, 2.566, 6.715], [6.614, 6.762, 11.933], [3.437, 4.273, 8.134], [8.783, 5.31, 12.363], [1.665, 0.792, 5.746], [3.657, 8.833, 11.473], [7.238, 2.413, 10.191], [1.586, 2.216, 6.509], [7.414, 5.184, 10.005], [2.079, 8.568, 11.548], [2.336, 8.826, 7.245], [7.238, 0.922, 9.465], [1.73, 3.457, 9.893], [7.77, 0.373, 6.347], [4.191, 5.452, 5.875], [6.473, 4.129, 12.167], [1.474, 7.513, 7.721], [5.73, 0.42, 9.748], [8.383, 5.905, 6.169], [7.542, 0.557, 7.943], [5.347, 9.317, 7.695], [9.937, 8.491, 5.959], [5.214, 8.133, 8.81], [2.143, 9.734, 5.884], [0.786, 4.599, 12.042], [6.172, 9.411, 11.908], [4.119, 8.288, 9.979], [9.711, 1.77, 12.631], [5.153, 6.782, 7.894], [8.458, 3.424, 8.034], [5.51, 1.755, 12.044], [2.932, 2.97, 8.948], [0.984, 0.692, 16.146], [5.375, 6.476, 6.297], [8.519, 8.467, 11.59], [8.534, 5.994, 7.794], [3.712, 10.479, 11.418], [9.028, 3.075, 6.536], [8.084, 2.085, 12.733], [9.923, 4.647, 9.726], [8.937, 9.77, 6.048], [0.092, 6.966, 11.477], [9.098, 7.178, 5.422], [3.725, 9.862, 5.443], [1.899, 6.135, 6.942], [8.386, 0.178, 10.27], [8.52, 4.809, 8.904], [6.966, 8.197, 11.228], [2.922, 4.879, 6.703], [5.168, 9.394, 6.066], [10.449, 7.977, 7.413], [9.363, 9.776, 11.139], [0.84, 8.941, 5.18], [6.639, 8.112, 9.644], [10.196, 2.414, 11.217], [0.049, 9.253, 10.192], [0.397, 3.78, 10.696], [6.382, 10.398, 5.633], [2.355, 1.893, 7.895], [0.958, 7.975, 10.607], [3.99, 2.282, 9.946], [6.88, 2.596, 11.778], [8.192, 1.866, 5.839], [4.68, 1.079, 10.784], [2.261, 3.598, 5.911], [1.572, 7.248, 9.298], [8.988, 4.465, 5.684], [10.329, 5.816, 12.563], [7.368, 5.379, 11.616], [3.862, 2.389, 23.395], [2.979, 2.094, 14.583], [2.573, 4.142, 23.765], [5.55, 7.561, 18.301], [1.196, 4.141, 22.295], [0.074, 9.391, 21.999], [7.854, 5.884, 21.805], [7.849, 9.386, 21.804], [9.644, 9.747, 18.628], [3.859, 9.389, 23.396], [5.929, 2.603, 17.641], [5.327, 5.89, 21.998], [5.013, 7.639, 23.816], [1.437, 4.2, 20.076], [2.6, 9.389, 21.813], [0.514, 0.67, 18.176], [6.562, 0.652, 15.43], [0.152, 4.097, 18.434], [6.929, 5.839, 18.14], [7.818, 7.638, 23.757], [9.672, 5.903, 18.307], [0.29, 4.208, 16.358], [1.196, 7.642, 22.297], [9.208, 7.634, 19.999], [2.568, 0.639, 23.767], [1.143, 6.12, 15.772], [4.43, 9.27, 18.015], [3.864, 5.889, 23.393], [1.492, 7.574, 20.147], [6.448, 4.14, 22.29], [7.096, 8.887, 17.937], [10.259, 7.642, 23.82], [5.015, 4.14, 23.818], [2.57, 7.642, 23.769], [1.303, 0.776, 20.085], [4.015, 7.585, 19.814], [9.107, 9.389, 23.388], [2.604, 5.893, 21.812], [0.077, 2.391, 21.999], [5.323, 9.391, 22.0], [6.611, 4.304, 20.193], [9.109, 2.39, 23.389], [1.277, 2.667, 15.405], [3.03, 9.355, 19.632], [5.01, 0.64, 23.82], [2.781, 2.358, 19.74], [7.817, 0.642, 23.753], [10.257, 0.64, 23.817], [2.862, 5.897, 19.549], [6.136, 7.239, 16.073], [7.82, 4.142, 23.766], [6.637, 7.616, 20.127], [6.44, 0.641, 22.288], [7.851, 2.398, 21.805], [0.16, 7.741, 18.583], [0.08, 5.892, 22.004], [10.262, 4.138, 23.819], [4.336, 5.863, 18.018], [1.194, 0.641, 22.295], [9.109, 5.888, 23.391], [9.758, 2.214, 18.092], [9.185, 4.056, 19.839], [6.443, 7.641, 22.287], [1.642, 9.304, 18.193], [5.593, 4.315, 18.516], [2.519, 7.529, 15.358], [6.878, 0.481, 20.086], [2.602, 2.387, 21.813], [8.188, 5.807, 19.731], [5.324, 2.391, 22.0], [7.948, 9.259, 19.66], [1.604, 6.079, 17.955], [5.042, 7.595, 14.446], [3.944, 4.014, 19.676], [5.496, 0.576, 17.87], [0.073, 6.216, 14.074], [0.019, 2.296, 13.907], [8.041, 2.188, 19.509], [8.218, 7.479, 16.163], [4.026, 4.565, 13.778], [1.825, 2.488, 17.952], [2.301, 4.574, 15.046], [1.819, 9.395, 15.578], [4.758, 1.487, 15.093], [4.126, 7.974, 12.731], [3.865, 0.721, 19.719], [10.258, 7.666, 16.464], [6.607, 10.162, 13.707]]}, "structure_after_r2SCAN": {"cell_angstrom": [10.5, 10.5, 29.0], "elements": "O O O O O O O O Si O Si O O O Si O Si O O Si O Si O O Si Si Si O O O Si O O O Si O Si O O O Si O O O O O O O O Si Si Si Si O Si O O O O Si O O Si O Si O Si O O O Si Si Hf O O Hf Hf O O O O Hf O O O O O Hf O Hf O O O O Hf O O Hf O Hf O Hf O O O O O O Hf O O O O Hf Hf Hf O Hf O O Hf O O O Hf O Hf O O O Hf Hf O O Hf O Hf O O O Hf O Hf O Hg O Hg O O Hg Hg Hg O O Hg Hg O O O Hg", "tags": "0010101011011011001010000001111001010101011010001010001011110011101010112121222212122121111211212112121222112222121121221121221221221121111212111111111111111111", "positions_angstrom": [[5.346, 7.885, 5.499], [6.791, 5.822, 5.899], [9.821, 0.196, 12.414], [0.037, 2.566, 6.715], [6.592, 6.684, 11.976], [3.437, 4.273, 8.134], [8.736, 5.156, 12.256], [1.665, 0.792, 5.746], [3.47, 8.75, 11.333], [7.077, 2.405, 10.122], [1.586, 2.216, 6.509], [7.381, 5.167, 9.964], [1.864, 8.709, 11.408], [2.336, 8.826, 7.245], [7.133, 0.901, 9.446], [1.737, 3.46, 9.912], [7.77, 0.373, 6.347], [4.191, 5.452, 5.875], [6.377, 4.077, 12.094], [1.474, 7.513, 7.721], [5.644, 0.34, 9.736], [8.383, 5.905, 6.169], [7.542, 0.557, 7.943], [5.347, 9.317, 7.695], [9.937, 8.491, 5.959], [5.214, 8.133, 8.81], [2.143, 9.734, 5.884], [0.791, 4.696, 11.981], [5.902, 9.237, 12.078], [3.987, 8.3, 9.838], [9.606, 1.813, 12.634], [5.153, 6.782, 7.894], [8.458, 3.424, 8.034], [5.414, 1.689, 12.022], [2.932, 2.97, 8.948], [0.534, 0.794, 16.11], [5.375, 6.476, 6.297], [8.361, 8.562, 11.77], [8.534, 5.994, 7.794], [3.637, 10.396, 11.412], [9.028, 3.075, 6.536], [7.973, 2.035, 12.649], [9.937, 4.671, 9.694], [8.937, 9.77, 6.048], [-0.108, 6.977, 11.363], [9.098, 7.178, 5.422], [3.725, 9.862, 5.443], [1.899, 6.135, 6.942], [8.211, 0.2, 10.366], [8.52, 4.809, 8.904], [6.845, 8.168, 11.358], [2.922, 4.879, 6.703], [5.168, 9.394, 6.066], [10.449, 7.977, 7.413], [9.222, 9.806, 11.195], [0.84, 8.941, 5.18], [6.559, 8.112, 9.752], [10.144, 2.476, 11.23], [-0.225, 9.229, 10.118], [0.377, 3.785, 10.662], [6.382, 10.398, 5.633], [2.355, 1.893, 7.895], [0.759, 8.012, 10.522], [3.946, 2.24, 9.952], [6.764, 2.552, 11.727], [8.192, 1.866, 5.839], [4.599, 1.0, 10.774], [2.261, 3.598, 5.911], [1.477, 7.242, 9.295], [8.988, 4.465, 5.684], [10.184, 5.849, 12.475], [7.289, 5.305, 11.577], [3.098, 2.502, 23.29], [2.546, 2.379, 14.408], [1.809, 4.256, 23.66], [4.819, 7.682, 18.208], [0.433, 4.254, 22.19], [-0.69, 9.505, 21.893], [7.09, 5.998, 21.699], [7.085, 9.499, 21.699], [8.921, 9.839, 18.5], [3.095, 9.502, 23.29], [5.024, 2.754, 17.405], [4.564, 6.003, 21.892], [4.249, 7.752, 23.711], [0.684, 4.296, 19.96], [1.837, 9.503, 21.707], [-0.217, 0.734, 18.073], [6.155, 0.933, 15.353], [-0.577, 4.226, 18.32], [6.192, 5.945, 18.02], [7.055, 7.751, 23.651], [8.94, 6.015, 18.22], [-0.317, 4.364, 16.241], [0.432, 7.755, 22.192], [8.468, 7.741, 19.904], [1.804, 0.753, 23.661], [0.651, 6.294, 15.825], [3.717, 9.405, 17.945], [3.1, 6.002, 23.288], [0.76, 7.691, 20.063], [5.684, 4.254, 22.185], [6.397, 8.968, 17.825], [9.495, 7.755, 23.715], [4.251, 4.253, 23.712], [1.807, 7.756, 23.663], [0.535, 0.935, 19.943], [3.29, 7.711, 19.735], [8.343, 9.502, 23.282], [1.84, 6.006, 21.706], [-0.687, 2.505, 21.894], [4.559, 9.505, 21.895], [5.856, 4.417, 20.065], [8.345, 2.504, 23.283], [0.865, 2.821, 15.61], [2.301, 9.459, 19.571], [4.246, 0.754, 23.714], [2.055, 2.484, 19.652], [7.053, 0.755, 23.648], [9.494, 0.754, 23.712], [2.157, 6.012, 19.514], [5.473, 7.408, 15.987], [7.056, 4.256, 23.66], [5.899, 7.732, 20.012], [5.676, 0.754, 22.182], [7.087, 2.512, 21.699], [-0.569, 7.851, 18.522], [-0.684, 6.006, 21.899], [9.498, 4.252, 23.714], [3.597, 5.994, 17.949], [0.43, 0.754, 22.19], [8.345, 6.002, 23.285], [9.121, 2.326, 17.894], [8.405, 4.114, 19.647], [5.679, 7.754, 22.182], [0.933, 9.387, 18.11], [4.836, 4.436, 18.391], [2.06, 7.663, 15.344], [6.141, 0.595, 19.928], [1.838, 2.5, 21.708], [7.426, 5.907, 19.626], [4.561, 2.505, 21.894], [7.217, 9.363, 19.56], [0.902, 6.206, 17.917], [4.519, 7.527, 14.264], [3.214, 4.129, 19.598], [4.696, 0.732, 17.765], [-0.099, 6.282, 13.953], [-0.212, 2.439, 13.921], [7.335, 2.257, 19.401], [7.563, 7.576, 16.15], [2.691, 4.463, 13.407], [1.21, 2.664, 17.771], [1.941, 4.719, 15.372], [1.36, 9.512, 15.588], [4.359, 1.782, 14.98], [3.832, 7.596, 12.397], [3.115, 0.838, 19.66], [9.628, 7.716, 16.362], [6.208, 10.213, 13.808]]}, "run_times": ["melt and quench of 2 cells with the learned potential PET-MAD, 64 runs (160 atoms): 2,447 to 7,797 s each on 4 vCPUs (AMD EPYC, Intel Xeon).", "r²SCAN relaxation, 121 runs (160 atoms): 114 to 1,939 s each on 16 vCPUs (AMD EPYC, Intel Xeon).", "HSE06 single point, 3 runs (160 atoms): 553 to 1,151 s each on 16 vCPUs (AMD EPYC, Intel Xeon)."]}